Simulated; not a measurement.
{"material": "AlN with Y on 8.33% of the cation sites, as a (0001) film at -1% biaxial strain", "wanted": "its permittivity, stiffness and piezoelectric constants", "series": ["AlN with 4 X on cation sites, in a cell of 48 formula units, as a film at -1% strain: the element X changes", "AlN with 4 Y on cation sites, in a cell of 48 formula units, as a film: the strain changes", "Wurtzites with 4 Y on cation sites, in a cell of 48 formula units, as a film at -1% strain: the host changes", "AlN with n Y on cation sites, in a cell of 48 formula units, as a film at -1% strain: the number n changes"], "method": "Plane-wave PAW DFT in our DFT code, at 0 K, in a neutral periodic cell of 48 formula units, Al44Y4N48, with a smooth cutoff centred at 570 eV (510 in HSE06). Structures were searched with the learned potential PET-MAD, and relaxed on the forces of r²SCAN+rVV10. The cations are in one fixed quasi-random arrangement. The film is a bulk cell with no surfaces, whose plane is held at this strain from the same composition's stress-free wurtzite phase (positive is tensile). Its height is free. Values in r²SCAN, PBEsol and LDA are each relaxed again in that functional, on its own lattice. Gaps are between the last filled and the first empty level on four k-points that include Γ, after a search for lower electronic states, and HSE06's are on the r²SCAN+rVV10 structures. Optical permittivities and Born charges are by perturbation theory, on k-points that our DFT code refines. The ions' harmonic response, the stiffness and the Berry phases are by finite differences on the k-point (¼, ¼, ¼).", "definitions": "Permittivities are relative and at fixed strain, stiffnesses are at fixed field, and piezoelectric constants are the proper ones. All are those of one domain, with no part from moving walls, hopping defects or a change of phase. Axis 3 is c, from a cation to the anion that it bonds along c, and the tensors are averaged about it. d33f = e33/C33 and e31f = e31 − e33·C13/C33 are a clamped film's, kt² = e33²/(e33² + ε₀·ε33·C33), and the sound speed is the longitudinal one at open circuit. Stiffnesses are the slopes of the stress in the strained state, and C13 is that of σ3. The effective polar frequency is that at which one vibration with all the Born charges' strength would give the ions' part of the permittivity. The shifts are means along axis 3, for a field or a strain along it, and linearity is tested only there. Coordinations are Hoppe's effective ones.", "known_errors": ["Mean errors of r²SCAN+rVV10 against measurements at room temperature, with marks that were set beforehand: undoped wurtzites' stiffness, 5% on 15 values (mark 10%); undoped wurtzites' piezoelectric constants, 17% on 6 values (mark 20%); undoped wurtzites' static permittivity, 8% on 5 values (mark 15%); AlScN's stiffness, 5% on 14 values (mark 10%) and 8% on 6 changes with doping (mark 50%); AlScN's piezoelectric constants e, 10% on 11 values (mark 20%) and 22% on 2 changes with doping (mark 50%); AlScN's piezoelectric constants d, 13% on 7 values (mark 30%); d33 in wurtzite alloys other than AlScN, 57% on 4 values (mark 30%), which misses; their gain in d33, 37% on 6 changes with doping (mark 50%); AlN alloys' coupling, 36% on 7 values (mark 30%) and 65% on 2 changes with doping (mark 50%), which misses; AlN alloys' sound speed, 6% on 5 values (mark 7%) and 20% on 3 changes with doping (mark 50%); AlN alloys' static permittivity, 19% on 8 values (mark 20%); wurtzites' optical permittivity, 12% on 11 values (mark 10%) and 37% on 5 changes with doping (mark 50%), which misses.", "For AlN and its alloys alone, the sizes were off by these amounts: static permittivity −35 to +15% (9 values); constants e −13 to +24% (14 values); constants d −22 to +28% (9 values); coupling −4 to +94% (7 values); stiffness −16 to +14% (19 values); optical permittivity −6 to −3% (3 values).", "Most alloys' measured values are films' or resonators', and laboratories differ by up to about half, so that error may not all be the method's. Strained films, GaN's piezoelectric constants and hosts other than AlN, GaN and ZnO weren't checked against measurements.", "Against denser k-meshes, in three alloys, the semilocal permittivities, stiffnesses and e33 moved by 0.2% at most, and the shears' e by under 2%.", "In 8 polar cells VASP, along our DFT code's patterns of shifts, differed on average by 12.6% in the ions' part of ε33, 1.2% in e33 and 0.3% in C33.", "In 12 nitride alloys, the standard deviation between two or three quasi-random arrangements was 0 to 8% in e33, 1 to 12% in d33f and 0 to 5% in ε33."], "phases": {"wurtzite": {"static_permittivity_33": {"r²SCAN+rVV10": 10.01, "r²SCAN": 10.05, "PBEsol": 10.67, "LDA": 10.41}, "static_permittivity_11": {"r²SCAN+rVV10": 8.31, "r²SCAN": 8.33, "PBEsol": 8.84, "LDA": 8.65}, "optical_permittivity_33": {"r²SCAN+rVV10": 4.63, "r²SCAN": 4.61, "PBEsol": 5.05, "LDA": 4.95}, "optical_permittivity_11": {"r²SCAN+rVV10": 4.44, "r²SCAN": 4.43, "PBEsol": 4.83, "LDA": 4.75}, "e33_C_per_m2": {"r²SCAN+rVV10": 1.52, "r²SCAN": 1.47, "PBEsol": 1.59, "LDA": 1.66}, "e31_C_per_m2": {"r²SCAN+rVV10": -0.72, "r²SCAN": -0.7, "PBEsol": -0.75, "LDA": -0.77}, "e15_C_per_m2": {"r²SCAN+rVV10": -0.42, "r²SCAN": -0.41, "PBEsol": -0.44, "LDA": -0.46}, "d33f_pm_per_V": {"r²SCAN+rVV10": 4.32, "r²SCAN": 4.2, "PBEsol": 4.92, "LDA": 4.9}, "e31f_C_per_m2": {"r²SCAN+rVV10": -1.24, "r²SCAN": -1.19, "PBEsol": -1.33, "LDA": -1.39}, "thickness_coupling_kt2_percent": {"r²SCAN+rVV10": 6.9, "r²SCAN": 6.5, "PBEsol": 7.7, "LDA": 8.1}, "C33_GPa": {"r²SCAN+rVV10": 351, "r²SCAN": 350, "PBEsol": 324, "LDA": 339}, "C11_GPa": {"r²SCAN+rVV10": 372, "r²SCAN": 371, "PBEsol": 346, "LDA": 362}, "C12_GPa": {"r²SCAN+rVV10": 154, "r²SCAN": 151, "PBEsol": 149, "LDA": 157}, "C13_GPa": {"r²SCAN+rVV10": 119, "r²SCAN": 117, "PBEsol": 118, "LDA": 125}, "C44_GPa": {"r²SCAN+rVV10": 104, "r²SCAN": 105, "PBEsol": 95, "LDA": 98}, "sound_speed_along_c_km_per_s": {"r²SCAN+rVV10": 10.29, "r²SCAN": 10.27, "PBEsol": 9.95, "LDA": 10.08}, "gap_eV": {"r²SCAN+rVV10": 4.25, "r²SCAN": 4.27, "PBEsol": 3.56, "LDA": 3.78, "HSE06": 5.03}, "lattice_constants_A": {"r²SCAN+rVV10": [3.135, 5.055], "r²SCAN": [3.138, 5.062], "PBEsol": [3.142, 5.062], "LDA": [3.118, 5.022]}, "what_explains_them_in_r²SCAN+rVV10": {"c_over_a": 1.613, "mean_u": 0.3813, "least_and_most_buckling_of_a_column_A": [0.43, 0.67], "volume_per_cation_site_A3": 21.51, "density_g_per_cm3": 3.563, "by_element": {"Al": {"coordination": 4.0, "bond_A": 1.89, "bader_charge_e": 2.5, "born_charge_11_33_e": [2.55, 2.69], "shift_against_N_pm_per_MV_per_cm": 0.22, "shift_against_N_pm_per_percent_of_strain": 0.8}, "Y": {"coordination": 4.0, "bond_A": 2.179, "bader_charge_e": 1.97, "born_charge_11_33_e": [3.23, 3.33], "shift_against_N_pm_per_MV_per_cm": 0.37, "shift_against_N_pm_per_percent_of_strain": 2.82}, "N": {"coordination": 3.8, "bond_A": 1.897, "bader_charge_e": -2.45, "born_charge_11_33_e": [-2.61, -2.75]}}, "mean_stress_in_the_plane_GPa": -4.3, "effective_polar_frequency_11_33_per_cm": [651, 582], "ions'_part_of_the_permittivity_33": {"linear": 5.39, "between fields of ±1 MV/cm": 5.38}, "with_the_ions_clamped": {"e33_C_per_m2": -0.52, "C33_GPa": 454}, "ions'_part_of_e33_C_per_m2": {"linear": 2.03, "between strains of ±0.5%": 2.04}}}}, "changes": {"from": "AlN with Y on 8.33% of the cation sites, as a (0001) film at 0% biaxial strain", "the wurtzite phase's static permittivity along c": {"r²SCAN+rVV10": -0.25, "r²SCAN": -0.24, "PBEsol": -0.29, "LDA": -0.28, "methods_agree_on_the_sign": "yes"}, "the wurtzite phase's e33, in C/m²": {"r²SCAN+rVV10": -0.19, "r²SCAN": -0.19, "PBEsol": -0.21, "LDA": -0.21, "methods_agree_on_the_sign": "yes"}, "the wurtzite phase's d33 with its plane clamped, in pm/V": {"r²SCAN+rVV10": -0.88, "r²SCAN": -0.86, "PBEsol": -1.07, "LDA": -1.04, "methods_agree_on_the_sign": "yes"}, "the wurtzite phase's thickness coupling kt², in %": {"r²SCAN+rVV10": -2.0, "r²SCAN": -1.9, "PBEsol": -2.3, "LDA": -2.4, "methods_agree_on_the_sign": "yes"}, "the wurtzite phase's C33, in GPa": {"r²SCAN+rVV10": 22, "r²SCAN": 22, "PBEsol": 23, "LDA": 24, "methods_agree_on_the_sign": "yes"}}, "r²SCAN+rVV10_structure_of_the_wurtzite_phase": {"cell_A": [[9.404, 0.0, 0.0], [0.0, 10.859, 0.0], [0.0, 0.0, 10.11]], "fractional_positions": {"Al": "0.9986 0.0026 0.0001; 0.1647 0.2507 0.9988; 0.0017 0.1671 0.2503; 0.1570 0.4149 0.2461; 0.9933 0.9991 0.5002; 0.1590 0.2521 0.4994; 0.9996 0.1671 0.7492; 0.1614 0.4184 0.7549; 0.9979 0.5010 0.9997; 0.1639 0.7496 0.0008; 0.0031 0.6677 0.2498; 0.1589 0.9161 0.2446; 0.9924 0.4979 0.5013; 0.1581 0.7544 0.4997; 0.0012 0.6653 0.7499; 0.1614 0.9158 0.7576; 0.3320 0.0004 0.0018; 0.5007 0.2463 0.0075; 0.3292 0.1729 0.2462; 0.5078 0.4074 0.2473; 0.5075 0.2443 0.4931; 0.3304 0.1600 0.7548; 0.3305 0.5024 0.0109; 0.4956 0.7528 0.9940; 0.3281 0.6798 0.2475; 0.5017 0.9207 0.2431; 0.5065 0.7542 0.5082; 0.3265 0.6718 0.7537; 0.5011 0.9170 0.7570; 0.6690 0.0008 0.9990; 0.8340 0.2491 0.9996; 0.6709 0.1631 0.2495; 0.8371 0.4102 0.2511; 0.6755 0.9961 0.4988; 0.8334 0.2481 0.4991; 0.6685 0.1580 0.7475; 0.8393 0.4152 0.7515; 0.6701 0.4963 0.0032; 0.8393 0.7537 0.9959; 0.8397 0.9213 0.2490; 0.6791 0.4979 0.5055; 0.8364 0.7504 0.5076; 0.6722 0.6698 0.7513; 0.8363 0.9174 0.7509", "Y": "0.3340 0.9995 0.4930; 0.4995 0.4095 0.7517; 0.3301 0.5030 0.4800; 0.6657 0.6708 0.2484", "N": "0.0003 0.0059 0.1867; 0.1636 0.2516 0.1851; 0.9981 0.1631 0.4406; 0.1370 0.4072 0.4293; 0.0003 0.0016 0.6902; 0.1676 0.2507 0.6915; 0.9998 0.1675 0.9374; 0.1659 0.4178 0.9453; 0.9960 0.5023 0.1873; 0.1628 0.7505 0.1867; 0.9977 0.6628 0.4410; 0.1402 0.9103 0.4292; 0.9998 0.4991 0.6906; 0.1624 0.7541 0.6900; 0.0010 0.6654 0.9373; 0.1638 0.9165 0.9461; 0.3296 0.0038 0.1971; 0.5022 0.2422 0.1926; 0.3300 0.1927 0.4299; 0.5285 0.4066 0.4386; 0.3293 0.9939 0.7121; 0.4983 0.2198 0.6779; 0.3331 0.1683 0.9438; 0.4966 0.4159 0.9681; 0.3330 0.5027 0.2080; 0.4784 0.7636 0.1754; 0.3341 0.6998 0.4339; 0.5276 0.9074 0.4280; 0.3126 0.5113 0.6969; 0.4989 0.7506 0.6982; 0.3299 0.6667 0.9422; 0.5015 0.9202 0.9431; 0.6709 0.9995 0.1862; 0.8363 0.2463 0.1891; 0.6725 0.1599 0.4375; 0.8346 0.4128 0.4395; 0.6691 0.9934 0.6892; 0.8317 0.2487 0.6893; 0.6663 0.1675 0.9380; 0.8347 0.4145 0.9391; 0.6726 0.4802 0.1860; 0.8562 0.7629 0.1807; 0.6693 0.6647 0.4659; 0.8352 0.9128 0.4392; 0.6880 0.5079 0.6909; 0.8385 0.7530 0.6955; 0.6678 0.6667 0.9466; 0.8344 0.9195 0.9377"}}, "run_times": ["one phase's search with PET-MAD, and its r²SCAN+rVV10 relaxations in our DFT code (96 atoms): 152 s on 4 vCPUs (AMD EPYC).", "one phase's search with PET-MAD, and its r²SCAN+rVV10 relaxations in our DFT code (96 atoms): 111 s on 8 vCPUs (AMD EPYC).", "one phase's r²SCAN+rVV10 relaxations in our DFT code as a clamped film, with starts and steps from PET-MAD (96 atoms): 79 s on 8 vCPUs (AMD EPYC).", "r²SCAN+rVV10 relaxations and responses to fields and strains, for 1 phase, in our DFT code (96 atoms): 508 s on 16 vCPUs (AMD EPYC).", "the phases relaxed again in r²SCAN, in our DFT code, with steps from PET-MAD (96 atoms): 110 s on 8 vCPUs (Intel Xeon).", "r²SCAN relaxations and responses to fields and strains, for 1 phase, in our DFT code (96 atoms): 604 s on 16 vCPUs (Intel Xeon).", "the phases relaxed again in PBEsol, in our DFT code, with steps from PET-MAD (96 atoms): 88 s on 8 vCPUs (Intel Xeon).", "PBEsol relaxations and responses to fields and strains, for 1 phase, in our DFT code (96 atoms): 240 s on 16 vCPUs (AMD EPYC).", "the phases relaxed again in LDA, in our DFT code, with steps from PET-MAD (96 atoms): 103 s on 8 vCPUs (Intel Xeon).", "LDA relaxations and responses to fields and strains, for 1 phase, in our DFT code (96 atoms): 193 s on 16 vCPUs (AMD EPYC).", "HSE06 single points in our DFT code, with a search for lower electronic states (96 atoms): 292 s on 16 vCPUs (Intel Xeon)."]}